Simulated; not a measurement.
{"step": "MoOI3* → MoOI2* + I*", "face": "tetragonal MoSi₂(110)", "about": "Part of a network of reactions for the thermal atomic layer deposition of MoSi2 on itself. The slab was cut from the crystal at rev-vdW-DF2's lattice (a = 3.215, c = 7.867 Å), and is 6.8 Å thick, with its lowest 50% of atoms held and Mo and Si outermost. In rev-vdW-DF2 its surface energy is 8% above that of the lowest face that was tried, (112), at chemical potentials midway between those of the film's equilibria with its two neighbouring solids. In rev-vdW-DF2's tests of this slab with Cl, CO and an adatom, a finer k-mesh than the energies' moved an energy of adsorption by up to 0.005 eV (0.2%), a wider cell (where the site was the same) by 0.007 eV (0.3%), and more held layers by 0.04 eV (2.1%), where the percentages are of those energies' mean size. The film is taken to be this form of the crystal, though it may grow in another, or be amorphous.", "method": "Plane-wave PAW DFT in our DFT code. rev-vdW-DF2 made the structures and vibrations, from starts that learned potentials proposed, and r²SCAN+rVV10, optB88-vdW and RPBE are single points on those structures. optB88-vdW is close kin to rev-vdW-DF2, so their agreement shows little, and RPBE has no dispersion, so it binds large fragments too weakly. A star marks what is adsorbed. Each fragment is alone in its cell on a clean face, where a film that grows is crowded and rough. Energies are electronic, with no zero-point energy unless they say so. The slab is Mo28Si56, with its lowest 42 atoms held, in a cell of 1.25 nm² by 22.5 Å, with a dipole correction. Its k-mesh is 2×2 shifted for structures and 3×3 for energies, which are extrapolated from a Gaussian smearing of 0.2 eV. Each energy had a search for lower electronic states. rev-vdW-DF2's also tested for a magnet, and the other methods have spin only where it found one. Wavenumbers are with the slab held still, so by the reduced mass the stretch of a bond to one of its atoms is too low, by up to about half where that atom is much the lighter. Reactants and products are each at their lowest found, and apart, from runs that aren't among those timed here. Atoms count as bonded within 1.22 times the sum of their covalent radii plus 0.1 Å, and hollows of different stacking aren't told apart.", "search": "The learned potential PET-MAD began 18 scans and 40 guesses with the bonds half made, and refined the lowest, which it also tried at 24 other places. Another learned potential climbed from 32 copies of the lowest tops. DFT tried 2 of the lowest paths, and a lower one may exist. Moves between sites and conformers are taken to be faster than the step. One calculator jumped between all these structures, which is the likely cause of any warning on its trajectory's energy.", "known_errors": ["Against 15 barriers of small molecules on Ru, Rh, Ir and NiAl, derived from measurements (three are those of functionals that match molecular beams, one of them RPBE), the mean absolute error was 0.41 eV (46% of the mean size) in rev-vdW-DF2, 0.50 (55%) in r²SCAN+rVV10, 0.35 (39%) in optB88-vdW and 0.16 (18%) in RPBE. On average rev-vdW-DF2 put the 7 from the gas 0.56 eV (77%) too low, the 5 splittings on the surface 0.29 eV (31%) too low and the 3 recombinations 0.28 eV (22%) too high. In rev-vdW-DF2, 29 differences between them of over 0.2 eV (0.87 on average) were 58% off, and 86% had the right sign. So rev-vdW-DF2 missed our pass mark (0.2 eV and 25%, with differences under 50% off and 85% right in sign). RPBE met it. Trends between faces are barely tested. No measured case had a halogen, a precursor or a large ligand, or was on Mo or a silicide.", "In all 26 whole reactions that were checked against tabulated enthalpies (of metal halides, carbonyls and RuO₄), all four methods put the way from the gaseous precursor to the film too far uphill, by a mean 1.6 to 1.9 eV a molecule (47% to 57% of the mean size). Their spread doesn't show this error, and how it's shared among the steps is unknown.", "A random 162 steps were searched again on PET-MAD alone, about three times as hard and from another seed. In rev-vdW-DF2 its top was over 0.1 eV lower (about 14% of a typical barrier) in 24, and that much higher in 11. Only 10 of the lower ones were converged saddles that lead to the products, and those were at most 0.5 eV lower.", "As a test of the program alone, VASP made r²SCAN+rVV10 single points on the same structures for 1099 steps of smaller fragments without spin. Its barriers differed from our DFT code's by a mean 0.004 eV (0.6% of their mean size), and by at most 0.03."], "outcome": "The top is a saddle that was converged on DFT's forces, with a negative curvature along its mode. DFT relaxations from its two sides gave the structures before and after it. Those could stop at 0.05 eV/Å, so either may be a shelf and no true minimum.", "top_above_the_reactants_eV": {"rev-vdW-DF2": 0.31, "r²SCAN+rVV10": 0.17, "optB88-vdW": 0.25, "RPBE": 0.21, "range": "0.14 eV, 60% of their mean size (0.14 eV without RPBE)"}, "reaction_energy_eV": {"rev-vdW-DF2": 0.13, "r²SCAN+rVV10": 0.08, "optB88-vdW": 0.03, "RPBE": 0.14, "range": "0.11 eV, of values near zero (0.10 eV without RPBE)", "signs": "too near zero to tell"}, "rates": {"about": "By transition-state theory, at kT/h over the highest in free energy of the top and the two sides, with no tunnelling, diffusion or count of equivalent paths. Where two fragments meet, a constant is per site, and is to be multiplied by both coverages. The adsorbate's atoms vibrate harmonically on a rigid slab, with imaginary modes and those under 50 cm⁻¹ raised to that, which understates the entropy of what is loosely bound.", "°C": [200, 300, 400], "forward": {"rev-vdW-DF2_zero_point_change_to_the_top_eV": 0.0, "rev-vdW-DF2_prefactor_over_the_top_at_300_°C_per_s": "3.1e+12", "log10_rate_constant_per_s": {"rev-vdW-DF2": [9.2, 9.8, 10.2], "r²SCAN+rVV10": [10.7, 11.0, 11.2], "optB88-vdW": [9.8, 10.3, 10.6], "RPBE": [10.2, 10.6, 10.9], "range": [1.5, 1.2, 1.0], "range_without_RPBE": [1.5, 1.2, 1.0]}}, "backward": {"rev-vdW-DF2_zero_point_change_to_the_top_eV": -0.02, "rev-vdW-DF2_prefactor_over_the_top_at_300_°C_per_s": "4.6e+12", "log10_rate_constant_per_s": {"rev-vdW-DF2": [10.9, 11.3, 11.5], "r²SCAN+rVV10": [11.8, 12.0, 12.1], "optB88-vdW": [10.4, 10.8, 11.1], "RPBE": [12.0, 12.2, 12.3], "range": [1.6, 1.4, 1.2], "range_without_RPBE": [1.4, 1.2, 1.0]}}}, "in_rev-vdW-DF2": {"apart": {"MoOI3*": "Mo to 2 Mo and 2 Si; I to 1 Mo and 1 Si (×2); I to 1 Mo; O to 1 Mo", "MoOI2*": "Mo to 2 Mo and 2 Si; I to 1 Mo (×2); O to 1 Mo and 1 Si", "I*": "I to 1 Mo"}, "along_the_path": {"before": {"eV_against_the_top_on_the_structures_mesh": -0.13, "parting_Mo1–I4_Å": 2.86, "bonded": "Mo to 2 Mo and 2 Si; I to 1 Mo and 1 Si (×2); I to 1 Mo; O to 1 Mo"}, "top": {"eV_against_the_top_on_the_structures_mesh": 0.0, "parting_Mo1–I4_Å": 3.82, "bonded": "Mo to 2 Mo and 2 Si; I to 1 Mo (×3); O to 1 Mo"}, "after": {"eV_against_the_top_on_the_structures_mesh": -0.02, "parting_Mo1–I4_Å": 4.51, "bonded": "Mo to 2 Mo and 2 Si; I to 1 Mo (×3); O to 1 Mo"}}, "at_the_top": {"bonds_to_the_slab_Å": {"Mo1–Si(s)": [2.41, 2.54], "Mo1–Mo(s)": [2.85, 3.16], "I2–Mo(s)": [2.96], "I3–Mo(s)": [2.85], "I4–Mo(s)": [2.82], "O5–Mo(s)": [2.07]}, "own_bonds_Å": {"Mo1–I2": 2.87, "Mo1–I3": 2.79, "Mo1–O5": 1.8}, "bader_charge_e": -1.08, "bader_charges_e": {"Mo1": 0.95, "I2": -0.34, "I3": -0.38, "I4": -0.4, "O5": -0.92}, "work_function_eV": {"clean": 4.45, "with_it": 4.87}, "d_band_centre_of_the_bonded_atoms_when_clean_eV": -0.11, "moment_of_the_cell_μB": 0.94, "largest_move_of_a_slab_atom_Å": 0.2, "wavenumbers_cm-1": "17i 30 37 53 65 79 87 104 112 147 165 177 216 395 725", "structure_Å": "Mo1 0.00 0.00 1.96; I2 0.68 -2.68 2.70; I3 -2.62 -0.41 2.82; I4 -1.21 3.54 2.73; O5 1.56 0.89 2.06; Si(s) -0.75 1.46 0.02; Si(s) 0.13 -1.26 -0.10; Mo(s) -2.39 -0.62 -0.01; Mo(s) 1.88 0.90 0.02; Mo(s) 1.04 -3.61 -0.09; Mo(s) -1.54 3.86 -0.05"}}, "run_times": ["a search for a fragment's poses with the learned potential PET-MAD (89 atoms): 408 s on 16 vCPUs (AMD EPYC).", "a search for a step's saddles with the learned potential PET-MAD (89 atoms): 581 s on 16 vCPUs (Intel Xeon).", "rev-vdW-DF2 search for a saddle and its ends in our DFT code, with the learned potential PET-MAD choosing the steps (89 atoms): 1,330 s on 16 vCPUs (Intel Xeon).", "rev-vdW-DF2 relaxation of a slab in our DFT code (84 atoms): 23 s on 16 vCPUs (AMD EPYC).", "rev-vdW-DF2 single point on a slab in our DFT code, with a search for lower electronic states, 3 runs (84 to 89 atoms): 35 to 355 s each on 16 vCPUs (AMD EPYC, Intel Xeon).", "r²SCAN+rVV10 single point on a slab in our DFT code, with a search for lower electronic states, 2 runs (84 to 89 atoms): 209 to 251 s each on 16 vCPUs (AMD EPYC, Intel Xeon).", "optB88-vdW single point on a slab in our DFT code, with a search for lower electronic states, 2 runs (84 to 89 atoms): 63 to 271 s each on 16 vCPUs (Intel Xeon).", "RPBE single point on a slab in our DFT code, with a search for lower electronic states, 2 runs (84 to 89 atoms): 101 to 294 s each on 16 vCPUs (AMD EPYC, Intel Xeon).", "searches for saddles and their ends with a learned potential, and not DFT (89 atoms): 22 s on one shared H100.", "rev-vdW-DF2 force constants of an adsorbate by finite differences in our DFT code (89 atoms): 713 s on 16 vCPUs (AMD EPYC)."]}